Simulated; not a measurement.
{"property": "formation energy and charge levels of a defect in a 2D semiconductor or insulator", "host": "monolayer PtS₂ (1T)", "formula": "PtS2", "defect": "the atoms of CO on a site of S", "symbol": "CO_S", "series": ["Groups on a site of S, in monolayer PtS₂, with what is put in changing", "Monolayers with CO on the site of an anion, with the host changing"], "method": "Plane-wave PAW DFT in our DFT code, on a free-standing monolayer that repeats only in its plane, with no symmetry and no vibrations. r²SCAN+rVV10 made 88 rough relaxations in a cell of 36 sites at one k-point, from different sites, remade bonds, random moves and net spins, and from the lowest neutral shapes among 120 relaxations in a learned potential. The search had no starts from the learned potential PET-MAD. In 3,051 other cases its starts gave a neutral form over 0.1 eV (4% of a typical gap) below the other first starts' in 1.0%, and such a form of another defect in 2.4%. That test covered only neutral states. r²SCAN+rVV10 relaxed the lowest few at each charge in the main cell of 75 sites at Γ, and HSE06, which has no dispersion here, relaxed the lowest few of those, and each charge's shape at the next. r²SCAN+rVV10 also tried HSE06's lowest. rev-vdW-DF2 relaxed only r²SCAN+rVV10's lowest, or failing that HSE06's. Each of these three functionals has its own lattice, which is held. Forces were brought under 0.025 eV/Å. The charges from −2 to +2 were tried. The screened hybrid is a single point on HSE06's structure. It is r²SCAN with a share of exact exchange that follows the sheet's calculated screening, from 7% at short range to 100% at long range. Spin–orbit coupling is only in the values that name it, which are single points with any moment along the normal. Each listed charge's lowest state in the main cell was tested by our DFT code's search for lower electronic states. A charged cell is corrected to a lone defect by our own form of the dielectric-slab correction (after Komsa and others, Phys. Rev. X 4, 031044), with r²SCAN+rVV10's static polarisabilities and the far atoms' potentials.", "lab_check_and_known_error": "This kind missed its lab check for levels, sites and ionisation energies, and passed it for the type of doping. The levels were measured by tunnelling in Mo and W dichalcogenides on substrates, while these sheets are free, and are themselves uncertain by 0.1 to 0.35 eV. With spin–orbit shifts added, HSE06's one-electron levels missed 21 measured depths by 0.30 eV on average (14% of the gap, against a mark of 10%), mostly by being shallower, and ordered 87% of clearly different pairs rightly. Its charge transition levels missed 12 by 0.29 eV (15%), the screened hybrid's by 0.27 (14%), and both ordered only 55% rightly. HSE06 had the measured type of doping in 24 of 26 cases, and the site, shape or spin in 10 of 14, some of them measured on thicker crystals, and two hosts' ionisation energies missed by 3% on average. Before doubtful measurements were set aside those were 25 of 29, 10 of 15 and, for three hosts, 6%. No formation energy was checked against a measurement. In r²SCAN+rVV10, and mostly in Mo and W dichalcogenides, a cell about twice as large moved formation energies and levels by 0.02 eV on average (under 1% of the mean energy or gap), though a shallow carrier's can move by 0.2. In that functional VASP repeated 49 formation energies to 0.02 eV on average (0.7% of their mean size), and 99 levels to under 0.01 eV (0.3% of the gap). In 59 cases from across this kind, a search with three times the starts found an HSE06 state that was over 0.1 eV lower (4% of a typical gap) at 10 of 195 charges, by up to 0.85 eV, though at none in a Mo or W dichalcogenide.", "definitions": "A defect counts as named while its guests stay near their sites and no other atom leaves its own by most of a bond. Other defects of the same atoms, such as swaps, weren't searched in full. Charge transition levels are thermodynamic, between the lowest shapes and spins found at each charge, and include the weakly screened energy of charging a sheet in vacuum. Of the band gaps, only the screened hybrid's and G₀W₀'s have that energy too, so a level just beyond another method's edge (a negative depth) can be inside a free sheet's gap. The screened hybrid's depths can be a few tenths of an eV too large, as its gap is mostly wider than G₀W₀'s and lacks spin–orbit coupling. A substrate or a dielectric would narrow the gap, and make donors and acceptors shallower. A carrier spreads over the cell if its mean weight on the outer half of the atoms is over 60% of that on all. A charge that is only such a carrier isn't counted, and a method that doesn't hold a charge has no value for its levels. A defect that is positive at mid-gap acts as a donor, and one that is negative as an acceptor, while a neutral one may still be a deep trap. There two charges are given where a level lies within 0.1 eV, and a neutral defect's spread carrier counts as given up. The screening length is 2π times the in-plane polarisability. One-electron levels are Kohn–Sham eigenvalues above that method's valence band, aligned by the far atoms with no charge correction. They're among the ten bands on either side of the last filled one, less those that spread over the cell. Without spin or spin–orbit coupling each holds two electrons. HSE06's solid reservoirs have r²SCAN+rVV10's cells, which are scaled to its own minimum unless they hold layers, chains or molecules. In a limit that is rich in one of the host's elements, the monolayer sets the other's, and no further compound is considered. A method in which the monolayer is unstable against its elements has no such limits. Heights count from the bent sheet, and nearest atoms are in Å from the defect's middle, with z along the normal. Moments are Hirshfeld's. A small v is a vacancy.", "notes": ["HSE06 suits metals poorly, so its formation energies that rest on metallic Pt are less sure, though the levels don't rest on that. In HSE06, r²SCAN+rVV10 and rev-vdW-DF2 that metal has a cohesion of about 4.9, 6.1 and 5.9 eV an atom.", "CO_S(+2) fits the model of its charge poorly, so its correction is less sure.", "CO_S(-2) is counted, in r²SCAN+rVV10 and the runs that start from it, with another shape. There: One C lies 0.19 Å inwards from a site of S, with 1 O at 1.19 Å and 3 Pt at 2.21 Å. One O lies 1.00 Å outwards from a site of S, with 1 C at 1.19 Å.", "CO_S(-2) fits the model of its charge poorly, so its correction is less sure."], "host_values": {"lattice_constants_Å": {"HSE06": [3.525], "r²SCAN+rVV10": [3.524], "rev-vdW-DF2": [3.551]}, "bonds_in_HSE06_Å": {"Pt–S": [2.38]}, "band_gap_eV": {"HSE06": 2.69, "screened hybrid": 3.16, "r²SCAN+rVV10": 2.06, "rev-vdW-DF2": 1.76, "r²SCAN+rVV10 with spin–orbit coupling": 2.02, "G₀W₀ from r²SCAN, on HSE06's structure": 3.03}, "valence_band_from_the_vacuum_eV": {"HSE06": -7.02, "screened hybrid": -7.26, "r²SCAN+rVV10": -6.68, "rev-vdW-DF2": -6.56, "r²SCAN+rVV10 with spin–orbit coupling": -6.6}, "static_screening_length_in_r²SCAN+rVV10_Å": 37.1, "carriers_trapped_by_the_perfect_sheet": {"about": "In the same cells and methods, the sheet with no defect was searched for a pair of holes or of electrons that traps itself, from joined atoms and broken bonds, and in HSE06 for a single carrier, from a few distortions. A positive depth means that they are lower trapped than in the band, and a negative one that the state is metastable. No barrier to trapping was calculated, and none of this was checked against a measurement.", "states": [{"carriers": "an electron", "structure_in_HSE06": "No bond is made or broken. The largest moment is 0.37 μB, on Pt.", "transition": "(0/-1)", "below_the_conduction_band_eV": {"HSE06": -0.29, "screened hybrid": 0.0}}, {"carriers": "a hole", "structure_in_HSE06": "No bond is made or broken. The largest moment is 0.27 μB, on S.", "transition": "(+1/0)", "above_the_valence_band_eV": {"HSE06": -0.38}}]}, "formation_energy_eV_per_formula_unit": {"HSE06": -1.43, "r²SCAN+rVV10": -1.1, "rev-vdW-DF2": -0.99}}, "formation_energy_when_neutral_eV": {"from graphite, O₂ gas and α-S": {"HSE06": 0.75, "r²SCAN+rVV10": 0.48, "rev-vdW-DF2": 0.39}, "on the two limits": "They are lower bounds, since a guest's own compounds with the host's elements may form first, which can raise them by several eV.", "Pt-rich, with C from graphite and O from O₂ gas": {"HSE06": 0.03, "r²SCAN+rVV10": -0.07, "rev-vdW-DF2": -0.1}, "S-rich, with C from graphite and O from O₂ gas": {"HSE06": 0.75, "r²SCAN+rVV10": 0.48, "rev-vdW-DF2": 0.39}}, "charge_with_the_Fermi_level_at_mid_gap": {"HSE06": "0", "screened hybrid": "0", "r²SCAN+rVV10": "0", "rev-vdW-DF2": "0"}, "charges_stable_within_the_gap": {"HSE06": [1, 0, -1], "screened hybrid": [1, 0, -1]}, "charge_transition_levels": [{"transition": "(+2/+1)", "from_the_vacuum_eV": {"HSE06": -7.31, "screened hybrid": -7.42, "r²SCAN+rVV10": -7.41, "rev-vdW-DF2": -7.36, "r²SCAN+rVV10 with spin–orbit coupling": -7.42}, "above_the_valence_band_eV": {"HSE06": -0.29, "screened hybrid": -0.15, "r²SCAN+rVV10": -0.73, "rev-vdW-DF2": -0.79, "r²SCAN+rVV10 with spin–orbit coupling": -0.83}, "below_the_conduction_band_eV": {"HSE06": 2.98, "screened hybrid": 3.31, "r²SCAN+rVV10": 2.79, "rev-vdW-DF2": 2.56, "r²SCAN+rVV10 with spin–orbit coupling": 2.84}, "notes_on_the_results": {"caution": ["In HSE06 the perfect sheet's own level for trapped holes is deeper than this one or within 0.2 eV of it, so in this step the defect holds them little better, if at all."]}}, {"transition": "(+1/0)", "from_the_vacuum_eV": {"HSE06": -6.52, "screened hybrid": -6.51, "r²SCAN+rVV10": -6.44, "rev-vdW-DF2": -6.38, "r²SCAN+rVV10 with spin–orbit coupling": -6.44}, "above_the_valence_band_eV": {"HSE06": 0.5, "screened hybrid": 0.75, "r²SCAN+rVV10": 0.24, "rev-vdW-DF2": 0.18, "r²SCAN+rVV10 with spin–orbit coupling": 0.16}, "below_the_conduction_band_eV": {"HSE06": 2.19, "screened hybrid": 2.41, "r²SCAN+rVV10": 1.82, "rev-vdW-DF2": 1.58, "r²SCAN+rVV10 with spin–orbit coupling": 1.86}}, {"transition": "(0/-1)", "from_the_vacuum_eV": {"HSE06": -5.23, "screened hybrid": -5.24, "r²SCAN+rVV10": -5.19, "rev-vdW-DF2": -5.23, "r²SCAN+rVV10 with spin–orbit coupling": -5.17}, "above_the_valence_band_eV": {"HSE06": 1.79, "screened hybrid": 2.02, "r²SCAN+rVV10": 1.49, "rev-vdW-DF2": 1.33, "r²SCAN+rVV10 with spin–orbit coupling": 1.43}, "below_the_conduction_band_eV": {"HSE06": 0.9, "screened hybrid": 1.14, "r²SCAN+rVV10": 0.57, "rev-vdW-DF2": 0.43, "r²SCAN+rVV10 with spin–orbit coupling": 0.58}}, {"transition": "(-1/-2)", "from_the_vacuum_eV": {"HSE06": -3.93, "screened hybrid": -3.93, "r²SCAN+rVV10": -4.0, "rev-vdW-DF2": -4.14, "r²SCAN+rVV10 with spin–orbit coupling": -3.97}, "above_the_valence_band_eV": {"HSE06": 3.09, "screened hybrid": 3.33, "r²SCAN+rVV10": 2.68, "rev-vdW-DF2": 2.43, "r²SCAN+rVV10 with spin–orbit coupling": 2.63}, "below_the_conduction_band_eV": {"HSE06": -0.4, "screened hybrid": -0.17, "r²SCAN+rVV10": -0.62, "rev-vdW-DF2": -0.67, "r²SCAN+rVV10 with spin–orbit coupling": -0.62}, "notes_on_the_results": {"caution": ["In HSE06 and the screened hybrid the perfect sheet's own level for trapped electrons is deeper than this one or within 0.2 eV of it, so in this step the defect holds them little better, if at all. At the charge -2, r²SCAN+rVV10 has another shape or spin than HSE06, and rev-vdW-DF2 starts from that."]}}], "agreement_of_the_methods": "HSE06, r²SCAN+rVV10 and rev-vdW-DF2 agree on the sign of the formation energy from the elements, and span 0.36 eV, or 48% of the largest. HSE06, screened hybrid, r²SCAN+rVV10 and rev-vdW-DF2 agree on its charge at mid-gap. From the vacuum, the 4 functionals' (+2/+1) levels span 0.11 eV, or 4% of HSE06's gap. From the vacuum, the 4 functionals' (+1/0) levels span 0.14 eV, or 5% of HSE06's gap. From the vacuum, the 4 functionals' (0/-1) levels span 0.05 eV, or 2% of HSE06's gap. From the vacuum, the 4 functionals' (-1/-2) levels span 0.21 eV, or 8% of HSE06's gap.", "states": [{"charge": 2, "method": "HSE06", "net_spin_μB": 0, "structure": "One C lies 0.54 Å outwards and 0.76 Å sideways from a site of S, with 1 O at 1.12 Å and 1 Pt at 1.97 Å. From it, that site's other neighbours are 2 Pt at 3.15 Å. One O lies 1.58 Å outwards and 0.32 Å sideways from a site of S, with 1 C at 1.12 Å.", "Bader_charges_e": ["C +1.16", "O -1.10"], "one_electron_levels_in_the_gap_eV": {"HSE06": ["1.19: empty, 55% on S, 39% on Pt", "1.78: empty, 53% on S, 44% on Pt", "2.47: empty, 63% on S, 37% on Pt", "2.62: empty, 55% on S, 40% on Pt"], "r²SCAN+rVV10 with spin–orbit coupling": ["0.56 (×2): empty", "1.08 (×2): empty", "1.71 (×2): empty", "1.86 (×2): empty"]}, "charge_correction_eV": 3.19, "nearest_atoms": ["C 0.00 -0.22 1.85", "O 0.00 0.22 2.88", "Pt 0.00 -1.46 0.31", "Pt 1.79 1.56 -0.02", "Pt -1.79 1.56 -0.02", "S -1.83 -2.57 1.38", "S 1.84 -2.57 1.38", "S 1.72 -0.52 -1.10", "S -1.72 -0.52 -1.10", "S 0.00 2.54 -1.23", "S -1.75 3.57 1.21", "S 1.75 3.57 1.21", "S 3.51 0.57 1.26", "S -3.51 0.57 1.26"]}, {"charge": 1, "method": "HSE06", "net_spin_μB": 1, "structure": "One C lies 0.05 Å outwards and 0.48 Å sideways from a site of S, with 1 O at 1.15 Å and 2 Pt at 2.16 Å. From it, that site's other neighbours are 1 Pt at 2.89 Å. One O lies 1.17 Å outwards and 0.21 Å sideways from a site of S, with 1 C at 1.15 Å.", "largest_moments_μB": ["S 0.22", "S 0.22", "O 0.17", "C 0.09", "Pt 0.07", "Pt 0.07"], "Bader_charges_e": ["C +0.96", "O -1.10"], "one_electron_levels_in_the_gap_eV": {"HSE06": ["0.21: up, filled, 56% on S, 23% on Pt, 12% on C, 10% on O", "1.63: up, empty, 52% on S, 42% on Pt", "1.27: down, empty, 51% on S, 25% on Pt, 12% on C, 12% on O", "1.65: down, empty, 52% on S, 42% on Pt"], "r²SCAN+rVV10 with spin–orbit coupling": ["0.13: filled", "0.61: empty", "0.99: empty", "1.03: empty"]}, "charge_correction_eV": 0.77, "nearest_atoms": ["C -0.12 -0.07 1.28", "O 0.12 0.07 2.40", "Pt 0.25 -1.80 0.05", "Pt -1.43 1.12 0.05", "Pt 2.10 1.21 -0.07", "S -1.50 -0.87 -1.25", "S -1.49 -2.88 1.23", "S -3.24 0.15 1.23", "S 2.03 -0.84 -1.23", "S 0.29 2.18 -1.23", "S -1.44 3.18 1.25", "S 2.04 -2.84 1.25", "S 3.80 0.19 1.21", "S 2.06 3.20 1.21"], "next_states_found": [{"higher_by_eV": {"HSE06": 0.08}, "net_spin_μB": 1, "structure": "One C lies 0.47 Å outwards and 0.75 Å sideways from a site of S, with 1 O at 1.13 Å and 1 Pt at 1.97 Å. From it, that site's other neighbours are 2 Pt at 3.08 Å. One O lies 1.51 Å outwards and 0.29 Å sideways from a site of S, with 1 C at 1.13 Å."}]}, {"charge": 0, "method": "HSE06", "net_spin_μB": 0, "structure": "One C lies 0.34 Å inwards and 0.34 Å sideways from a site of S, with 1 O at 1.21 Å and 2 Pt at 2.05 Å. From it, that site's other neighbours are 1 Pt at 2.60 Å. One O lies 0.47 Å outwards and 0.54 Å sideways from a site of S, with 1 C at 1.21 Å and 1 Pt at 2.27 Å.", "Bader_charges_e": ["C +0.85", "O -1.17"], "one_electron_levels_in_the_gap_eV": {"HSE06": ["0.44: filled, 59% on S, 19% on Pt, 11% on C, 11% on O", "2.37: empty, 51% on S, 41% on Pt, 6% on C"], "r²SCAN+rVV10 with spin–orbit coupling": ["0.37 (×2): filled", "1.61 (×2): empty"]}, "nearest_atoms": ["C -0.38 -0.22 0.88", "O 0.38 0.22 1.71", "Pt -0.15 -2.03 -0.04", "Pt -1.84 0.89 -0.04", "Pt 1.76 1.02 0.09", "S -1.91 -1.10 -1.33", "S 1.68 -1.00 -1.17", "S -0.03 1.96 -1.17", "S 1.72 3.05 1.28", "S 3.50 -0.04 1.28", "S -1.89 -3.10 1.16", "S -3.63 -0.08 1.16", "S 1.61 -3.05 1.23", "S -1.84 2.92 1.23"], "next_states_found": [{"higher_by_eV": {"HSE06": 0.3}, "net_spin_μB": 2, "structure": "One C lies 0.45 Å sideways from a site of S, with 1 O at 1.16 Å and 2 Pt at 2.16 Å. From it, that site's other neighbours are 1 Pt at 2.85 Å. One O lies 1.16 Å outwards and 0.19 Å sideways from a site of S, with 1 C at 1.16 Å."}, {"higher_by_eV": {"HSE06": 0.38}, "net_spin_μB": 2, "structure": "One C lies 0.10 Å inwards from a site of S, with 1 O at 1.17 Å and 3 Pt at 2.28 Å. One O lies 1.06 Å outwards from a site of S, with 1 C at 1.17 Å."}]}, {"charge": -1, "method": "HSE06", "net_spin_μB": 1, "structure": "One C lies 0.07 Å inwards and 0.50 Å sideways from a site of S, with 1 O at 1.17 Å and 2 Pt at 2.09 Å. From it, that site's other neighbours are 1 Pt at 2.88 Å. One O lies 1.06 Å outwards and 0.19 Å sideways from a site of S, with 1 C at 1.17 Å.", "largest_moments_μB": ["Pt 0.41", "S 0.37"], "Bader_charges_e": ["C +0.95", "O -1.18"], "one_electron_levels_in_the_gap_eV": {"HSE06": ["0.01: up, filled, 71% on S, 28% on Pt", "0.08: up, filled, 76% on S, 23% on Pt", "0.82 (×2): up, filled, 56% on S, 30% on Pt, 7% on O, 6% on C", "0.03: down, filled, 70% on S, 30% on Pt", "0.09: down, filled, 75% on S, 25% on Pt", "0.83: down, filled, 55% on S, 22% on Pt, 13% on O, 10% on C", "2.43: down, empty, 52% on S, 44% on Pt"], "r²SCAN+rVV10 with spin–orbit coupling": ["0.07 (×2): filled", "0.14 (×2): filled", "0.67: filled", "0.71: filled", "0.89: filled", "1.72: empty"]}, "charge_correction_eV": 0.83, "nearest_atoms": ["C -0.14 -0.08 1.15", "O 0.14 0.08 2.28", "Pt 0.24 -1.80 0.03", "Pt -1.44 1.10 0.03", "Pt 2.12 1.22 -0.08", "S -1.51 -0.87 -1.26", "S -1.51 -2.89 1.21", "S -3.26 0.14 1.21", "S 2.01 -0.82 -1.20", "S 0.29 2.16 -1.20", "S -1.44 3.17 1.23", "S 2.02 -2.83 1.23", "S 3.84 0.22 1.17", "S 2.10 3.21 1.17"]}, {"charge": -2, "method": "HSE06", "net_spin_μB": 0, "structure": "One C lies 0.06 Å inwards and 0.47 Å sideways from a site of S, with 1 O at 1.17 Å and 2 Pt at 2.09 Å. From it, that site's other neighbours are 1 Pt at 2.77 Å. One O lies 1.09 Å outwards and 0.26 Å sideways from a site of S, with 1 C at 1.17 Å. Of the host's atoms, these have drawn apart: Pt–S from 2.38 to 2.97 Å.", "Bader_charges_e": ["C +0.97", "O -1.19"], "one_electron_levels_in_the_gap_eV": {"HSE06": ["0.11: filled, 69% on S, 30% on Pt", "0.14: filled, 74% on S, 26% on Pt", "0.24: filled, 51% on S, 48% on Pt", "0.28: filled, 68% on S, 31% on Pt", "0.90: filled, 54% on S, 25% on Pt, 12% on O, 10% on C", "1.31: filled, 63% on S, 34% on Pt"], "r²SCAN+rVV10 with spin–orbit coupling": ["0.09 (×2): filled", "0.12 (×4): filled", "0.24 (×2): filled", "0.98 (×2): filled", "1.15 (×2): filled"]}, "charge_correction_eV": 3.27, "nearest_atoms": ["C -0.09 -0.05 1.15", "O 0.09 0.05 2.31", "Pt 0.25 -1.79 0.04", "Pt -1.43 1.11 0.04", "Pt 2.06 1.19 -0.06", "S -1.50 -0.87 -1.24", "S 2.01 -0.82 -1.20", "S 0.29 2.15 -1.20", "S -1.50 -2.88 1.23", "S -3.25 0.14 1.23", "S -1.41 3.18 1.22", "S 2.05 -2.81 1.22", "S 3.85 0.26 1.09", "S 2.14 3.20 1.09"], "next_states_found": [{"higher_by_eV": {"HSE06": 0.07}, "net_spin_μB": 0, "structure": "One C lies 0.18 Å inwards from a site of S, with 1 O at 1.19 Å and 3 Pt at 2.19 and 2.21 (×2) Å. One O lies 1.00 Å outwards from a site of S, with 1 C at 1.19 Å."}]}], "lowest_neutral_shapes_of_the_search": [{"method": "r²SCAN+rVV10, roughly, in the small cell", "above_the_lowest_eV": 0.0, "net_spin_μB": 0, "structure": "One C lies 0.33 Å inwards and 0.33 Å sideways from a site of S, with 1 O at 1.21 Å and 2 Pt at 2.05 Å. From it, that site's other neighbours are 1 Pt at 2.61 Å. One O lies 0.50 Å outwards and 0.54 Å sideways from a site of S, with 1 C at 1.21 Å and 1 Pt at 2.31 Å."}, {"method": "r²SCAN+rVV10, roughly, in the small cell", "above_the_lowest_eV": 0.04, "net_spin_μB": 0, "structure": "One C lies 0.10 Å inwards and 0.42 Å sideways from a site of S, with 1 O at 1.18 Å and 2 Pt at 2.09 Å. From it, that site's other neighbours are 1 Pt at 2.77 Å. One O lies 1.01 Å outwards from a site of S, with 1 C at 1.18 Å."}], "run_times": ["r²SCAN+rVV10 single point in our DFT code (36 atoms): 13 s on 4 vCPUs (AMD EPYC).", "r²SCAN+rVV10 rough relaxations of the search, up to eight in turn, in our DFT code, 16 runs (37 atoms): 90 to 752 s each on 4 vCPUs (AMD EPYC 9755).", "relaxations with a learned potential, and not DFT (37 atoms): 6 s on one shared H100.", "r²SCAN+rVV10 single point in our DFT code, 7 runs (75 to 76 atoms): 23 to 107 s each on 16 vCPUs (AMD EPYC, AMD EPYC 9755).", "r²SCAN+rVV10 relaxation in our DFT code, 11 runs (76 atoms): 96 to 444 s each on 16 vCPUs (AMD EPYC 9755, Intel Xeon 6975P-C).", "HSE06 single point in our DFT code (75 atoms): 15 s on one H200.", "HSE06 relaxation in our DFT code, 17 runs (76 atoms): 12 to 45 s each on one H100.", "HSE06 search for a lower electronic state in our DFT code, 7 runs (76 atoms): 26 to 45 s each on one H100.", "r²SCAN+rVV10 search for a lower electronic state in our DFT code, 6 runs (76 atoms): 160 to 527 s each on 16 vCPUs (AMD EPYC 9755, Intel Xeon 6975P-C).", "screened hybrid single point in our DFT code (75 atoms): 20 s on one H200.", "screened hybrid single point with a search for a lower electronic state in our DFT code, 5 runs (76 atoms): 31 to 82 s each on one H100.", "rev-vdW-DF2 single point in our DFT code (75 atoms): 38 s on 16 vCPUs (AMD EPYC).", "rev-vdW-DF2 relaxation with a search for a lower electronic state in our DFT code, 5 runs (76 atoms): 99 to 257 s each on 16 vCPUs (AMD EPYC 9755).", "r²SCAN+rVV10 spin–orbit single point in our DFT code (75 atoms): 12 s on one H200.", "r²SCAN+rVV10 spin–orbit single point with a search for a lower electronic state in our DFT code, 5 runs (76 atoms): 16 to 36 s each on one H100."]}